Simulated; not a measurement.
{"formula": "Cs2U2Te5", "space_group": "Cmce", "property": "magnetic ground state among collinear orders", "method": {"name": "r²SCAN+rVV10", "program": "dft", "known_error": "On compounds of Ce, Yb and the actinides in our tests, it told rightly whether a magnet has a net moment or is an antiferromagnet in 29 of 41, and gave moments to 30 of 43 that have no magnetic order. Its competing phases and elements may have used any of our builds. Put on one zero, their energies agreed within 0.13 meV per atom in nine of ten, but about one magnetic run in fifty ended in another state."}, "notes": ["The moments are spins alone, and a site's is that within a sphere whose radius is about 0.4 of its atom's shortest bond.", "A label such as Te1 counts that element's sites, in the structure's order.", "The values with spin–orbit coupling rest on a further run, with no atom moved and the spins started along c. All the others leave it out. A small change in an actinide's spin doesn't show that the coupling matters little.", "The polarisation is averaged over about 0.1 eV.", "A partly filled 5f shell has several states in r²SCAN, and a calculation can end in one that is up to 0.1 eV per atom above the lowest, with another gap and another ranking of the magnetic orders. In our tests, r²SCAN's volumes for metals with moments on uranium ran from 4% too small to 7% too large.", "The moments on uranium are the spins alone, without the orbital moment, which opposes the spin and is usually as large or larger. The real moments on uranium, and their order, may be quite different, and in many such metals they vanish.", "r²SCAN+rVV10 can give a metal moments that are too large, or that the real one lacks, and can choose the wrong order."], "caution": "Some of these results are doubtful; see the notes after them.", "values": {"magnetic_order": "ferromagnetic", "kind_of_order_is_decided_in_this_method": false, "net_moment_μB_per_formula_unit": 4.0, "magnetisation_T": 0.14, "site_moments_μB": {"U": 2.29, "Te1": -0.19, "Te2": -0.14}, "spin_polarisation_at_fermi_level_percent": 82, "with_spin_orbit": {"sizes_of_spin_moments_μB": {"U": 2.15, "Te": 0.13}, "net_spin_moment_μB_per_formula_unit": 3.9}, "without_it_on_the_same_k_points": {"sizes_of_spin_moments_μB": {"U": 2.29, "Te": 0.15}, "net_spin_moment_μB_per_formula_unit": 4.0}, "list_of_orders": [{"order": "spins opposed in none of the U–U pairs at 3.78 Å, none at 4.55 Å, none at 6.44 Å and all at 9.36 Å", "energy_meV_per_magnetic_atom": -0.1}, {"order": "parallel spins", "energy_meV_per_magnetic_atom": 0}, {"order": "spins opposed in all of the U–U pairs at 3.78 Å, half at 4.55 Å, none at 6.44 Å and half at 9.36 Å", "energy_meV_per_magnetic_atom": 6.4}, {"order": "spins opposed in none of the U–U pairs at 3.78 Å, all at 4.55 Å, none at 6.44 Å and all at 9.36 Å", "energy_meV_per_magnetic_atom": 7.5}, {"order": "spins opposed in all of the U–U pairs at 3.78 Å, half at 4.55 Å, all at 6.44 Å and all at 9.36 Å", "energy_meV_per_magnetic_atom": 9.8}]}, "structure": {"cell": {"a": 18.443, "b": 8.529, "c": 8.532}, "sites": [["Cs", "8d", 0.2075, 0, 0], ["U", "8f", 0, 0.1565, 0.3433], ["Te", "4a", 0, 0, 0], ["Te", "16g", 0.1076, 0.1458, 0.6457]], "relaxed_in": "r²SCAN+rVV10", "starting_structure": "a calculated one from the Open Quantum Materials Database"}, "ground_state": {"method": "r²SCAN+rVV10", "program": "dft", "energy_above_hull_meV_per_atom": 15}, "notes_on_the_results": {"notes": ["By their coarse meshes of k-points, the list's energies can be several meV off.", "The magnetic order is undecided, since the lowest states are too close to rank with confidence. One of them has opposed spins and no net moment, and the values are for another. The pairs that Te bridges at over 140° are U–Te–U at 6.44 Å (180°).", "This is the lowest state found from 13 collinear starts. The list's distances and energies, per U, are from rougher runs with fewer k-points, on the structure relaxed from parallel spins. With the full k-points, and relaxed only where that promised a gain, the best other state lies within 0.1 meV per U of it. The list leaves out further states, from +7.5 up.", "The minority spin has a gap of 1.12 eV, with the Fermi level within 0.05 eV of its lower edge. DFT can miss strong correlation in the 5f bands of uranium, so the real states at the Fermi level may be quite different."]}}